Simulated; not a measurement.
{"formula": "LaSiO3F", "space_group": "P-62c", "property": "relaxed structure and formation energy", "method": {"name": "r²SCAN", "program": "dft", "known_error": "On oxides and halides in our tests, it missed measured formation enthalpies by 0.07 eV per atom and volumes by 1% on average. Its competing phases and elements may have used any of our builds. Put on one zero, their energies agreed within 0.13 meV per atom in nine of ten, but about one magnetic run in fifty ended in another state."}, "notes": ["A learned potential took the relaxation's first steps, and DFT finished it. No distortion of lower symmetry was looked for, except any that an order of spins or orbitals brings, so the crystal may be unstable against one.", "The hull is built from a list of measured and predicted phases of these elements, in the same method. Most of those were relaxed by a learned potential and then loosely by DFT, which in a few left the potential's cell as it was.", "A label such as O1 counts that element's sites, in the structure's order.", "Our list of phases has no other structure of this formula, so none was compared.", "The gap in r²SCAN is typically 20 to 30% too narrow, by our tests."], "values": {"formation_energy_eV_per_atom": -3.644, "energy_above_hull_meV_per_atom": 0, "cohesive_energy_eV_per_atom": 6.64, "band_gap_eV": 5.5, "gap_is_direct": true, "least_direct_gap_eV": 5.5, "density_g_per_cm3": 4.93, "volume_Å3_per_atom": 13.14, "magnetic_order": "none", "dimensions_of_bonding": 3, "is_polar": false, "nearest_neighbours_Å": {"Si–O": 1.59, "La–F": 2.43}, "neighbours": {"La": "3 F (2 at 2.43 and 1 at 2.52 Å) and 6 O (2 at 2.48, 2 at 2.52 and 2 at 2.91 Å) [2 more O at 3.24 Å]", "Si": "4 O (2 at 1.59, 1 at 1.67 and 1 at 1.68 Å) [SiO₄ tetrahedron, angles 106 to 120°]", "O1": "2 Si at 1.67 and 1.68 Å (134° apart) and 2 La at 2.91 Å", "O2": "1 Si at 1.59 Å and 2 La at 2.48 and 2.52 Å", "F1": "3 La at 2.52 Å", "F2": "3 La at 2.43 Å"}, "shortest_distances_of_other_pairs_Å": {"Si–Si": 3.09, "La–Si": 3.36, "La–La": 3.96}, "lowest_mixture_of_other_formulas": [{"formula": "La2Si2O7", "space_group": "P-1", "share_of_atoms": 0.611, "formation_energy_eV_per_atom": -3.49, "structure_is_from": "the Materials Project"}, {"formula": "LaF3", "space_group": "P-3c1", "share_of_atoms": 0.222, "formation_energy_eV_per_atom": -4.508, "structure_is_from": "the Materials Project"}, {"formula": "SiO2", "space_group": "P3_221", "share_of_atoms": 0.167, "formation_energy_eV_per_atom": -3.021, "structure_is_from": "the Materials Project"}], "energy_above_that_mixture_meV_per_atom": -5}, "measured": ["Measured at an unlisted temperature: a = 7.083 Å and c = 10.895 Å (Müller-Bunz and Schleid, Zeitschrift für anorganische und allgemeine Chemie 625, 1377, 1999; COD 1521635). The relaxed volume is 0.1% smaller. In the measured cell, the relaxed fractional coordinates put every atom within 0.02 Å of its measured place.", "Measured: volume 13.15 Å³/atom (diffraction)."], "structure": {"cell": {"a": 7.082, "c": 10.892}, "sites": [["La", "6g", 0.3558, 0, 0], ["Si", "6h", 0.0468, 0.7751, 0.25], ["O", "6h", 0.2351, 0.0414, 0.25], ["O", "12i", 0.0772, 0.6815, 0.1232], ["F", "2a", 0, 0, 0], ["F", "4f", "1/3", "2/3", 0.5749]], "relaxed_in": "r²SCAN", "before_relaxation": {"source": "a measured one from the Crystallography Open Database", "space_group": "P-62c", "cell": {"a": 7.083, "c": 10.895}, "sites": [["La", "6g", 0.3546, 0, 0], ["Si", "6h", 0.045, 0.7737, 0.25], ["O", "6h", 0.2354, 0.0405, 0.25], ["O", "12i", 0.0756, 0.6813, 0.1231], ["F", "2a", 0, 0, 0], ["F", "4f", "1/3", "2/3", 0.5737]]}}, "notes_on_the_results": {"notes": ["Its formula gives only the ratio of its atoms. Judged by their distances, some form Si3O9 groups.", "Through its 6 O and 3 F, La shares edges with 4 La and 2 Si, and corners with 4 La and 4 Si. Through its 4 O, Si shares edges with 2 La, and corners with 4 La and 2 Si (Si–O–Si 134°).", "The formation energy is relative to double hcp La, diamond Si, O₂ molecules and F₂ molecules.", "The relaxed crystal is itself among the listed phases, one from the Materials Project, and the Materials Project or the COD lists a sample in its space group.", "No moments survive from a start with parallel spins.", "The band gap is direct, at K. The conduction bands are as low at Γ, to within 0.01 eV."]}, "run_times": {"relaxation_and_ground_state": ["The learned potential PET-MAD, first guess at the structure, which DFT may not use (36 atoms): 11 s on 4 vCPUs (AMD EPYC).", "r²SCAN single point, 2 runs (36 atoms): 16 s (48 k-points, spin-polarised) and 17 s (108 k-points) on 16 vCPUs (AMD EPYC).", "r²SCAN relaxation (36 atoms, 48 k-points, 5 steps): 15 s on 16 vCPUs (AMD EPYC).", "r²SCAN single point with band energies (36 atoms, 48 k-points, bands at 22 k-points): 19 s on 16 vCPUs (AMD EPYC).", "r²SCAN single point with band energies (36 atoms, 48 k-points, bands at 6 k-points): 34 s on 4 vCPUs (AMD EPYC).", "Together these used 21 vCPU-minutes."]}}